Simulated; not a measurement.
{"formula": "MgZnO2", "space_group": "R-3m", "property": "relaxed structure and formation energy", "method": {"name": "r²SCAN", "program": "dft", "known_error": "On oxides and halides in our tests, it missed measured formation enthalpies by 0.07 eV per atom and volumes by 1% on average. Its competing phases and elements may have used any of our builds. Put on one zero, their energies agreed within 0.13 meV per atom in nine of ten, but about one magnetic run in fifty ended in another state."}, "notes": ["A learned potential took the relaxation's first steps, and DFT finished it. No distortion of lower symmetry was looked for, except any that an order of spins or orbitals brings, so the crystal may be unstable against one.", "The hull is built from a list of measured and predicted phases of these elements, in the same method. Most of those were relaxed by a learned potential and then loosely by DFT, which in a few left the potential's cell as it was.", "The formation energy is relative to hcp Mg, hcp Zn and O₂ molecules.", "The relaxed crystal is itself among the listed phases, one from the Materials Project.", "The gap in r²SCAN is typically 20 to 30% too narrow, by our tests."], "structure": {"cell": {"a": 3.001, "c": 14.626}, "sites": [["Mg", "3a", 0, 0, 0], ["Zn", "3b", 0, 0, 0.5], ["O", "6c", 0, 0, 0.2523]], "relaxed_in": "r²SCAN", "before_relaxation": {"source": "a calculated one from the Alexandria database", "space_group": "R-3m", "cell": {"a": 3.043, "c": 14.835}, "sites": [["Mg", "3a", 0, 0, 0], ["Zn", "3b", 0, 0, 0.5], ["O", "6c", 0, 0, 0.2527]]}}, "values": {"formation_energy_eV_per_atom": -2.254, "energy_above_hull_meV_per_atom": 50, "cohesive_energy_eV_per_atom": 4.47, "band_gap_eV": 3.38, "gap_is_direct": false, "least_direct_gap_eV": 3.72, "density_g_per_cm3": 5.31, "volume_Å3_per_atom": 9.5, "magnetic_order": "none", "dimensions_of_bonding": 3, "is_polar": false, "nearest_neighbours_Å": {"Mg–O": 2.1, "Zn–O": 2.14}, "neighbours": {"Mg": "6 O at 2.10 Å [MgO₆ octahedron]", "Zn": "6 O at 2.14 Å [ZnO₆ octahedron]", "O": "3 Mg at 2.10 Å and 3 Zn at 2.14 Å"}, "shortest_distances_of_other_pairs_Å": {"Mg–Zn": 2.99, "Mg–Mg": 3.0, "Zn–Zn": 3.0}, "lowest_mixture_of_other_formulas": [{"formula": "MgO", "space_group": "Fm-3m", "share_of_atoms": 0.5, "formation_energy_eV_per_atom": -2.973, "structure_is_from": "the Materials Project"}, {"formula": "ZnO", "space_group": "P6_3mc", "share_of_atoms": 0.5, "formation_energy_eV_per_atom": -1.636, "structure_is_from": "the Materials Project"}], "energy_above_that_mixture_meV_per_atom": 50}, "measured": ["Measured on Mg0.5Zn0.5O (alloy): band gap 4.5 eV (film, metastable solid solution).", "Measured on MgZnO2 (alloy, P63mc): band gap 4.5 eV (film)."], "notes_on_the_results": {"notes": ["Through its 6 O, Mg shares edges with 6 Mg and 6 Zn, and corners with 6 Zn. Through its 6 O, Zn shares edges with 6 Mg and 6 Zn, and corners with 6 Mg.", "Another structure of this formula, one from the Materials Project in space group P3m1, lies 3 meV per atom above the crystal, which counts as a tie, and its volume is about 24% larger.", "No moments survive from a start with parallel spins.", "The band gap is indirect, from the zone-boundary point k = (0, 0, 1.5) to Γ. The least direct gap lies at Γ. Here k is in the reciprocal axes of the conventional cell."]}, "run_times": {"relaxation_and_ground_state": ["The learned potential PET-MAD, first guess at the structure, which DFT may not use (4 atoms): 8 s on 4 vCPUs (AMD EPYC).", "r²SCAN single point, 2 runs (4 atoms): 3 s (256 k-points, spin-polarised) and 4 s (1,323 k-points) on 4 vCPUs (AMD EPYC).", "r²SCAN relaxation (4 atoms, 256 k-points, 5 steps): 4 s on 4 vCPUs (AMD EPYC).", "r²SCAN single point with band energies, 2 runs (4 atoms, 256 k-points): 3 s (bands at 155 k-points) and 3 s (bands at 13 k-points) on 4 vCPUs (AMD EPYC).", "Together these used 1.7 vCPU-minutes."]}}